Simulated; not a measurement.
{"formula": "TaPtB", "space_group": "Cmcm", "property": "relaxed structure and formation energy", "method": {"name": "r²SCAN", "program": "our DFT code", "known_error": "On alloys and other crystals with few anions or none in our tests, it missed measured formation enthalpies by 0.05 eV per atom and volumes by 1.5% on average. Its competing phases and elements may have used one too. Put on one zero, their energies agreed within 0.13 meV per atom in nine of ten, but about one magnetic run in fifty ended in another state."}, "notes": ["A learned potential took the relaxation's first steps, and DFT finished it. No distortion of lower symmetry was looked for, except any that an order of spins or orbitals brings, so the crystal may be unstable against one.", "The values with spin–orbit coupling rest on a further run, with no atom moved. All the others leave it out. In our tests on six compounds, our DFT code and VASP differed by 0.01 eV per atom on average in the coupling's effect on the formation energy.", "The hull is built from a list of measured and predicted phases of these elements, in the same method. Most of those were relaxed by a learned potential and then loosely by DFT, which in a few left the potential's cell as it was.", "In our tests the cohesive energies of 22 transition metals missed by 0.4 eV per atom on average, and a compound carries its elements' errors in proportion.", "The states at the Fermi level are averaged over about 0.1 eV.", "The formation energy is relative to bcc Ta, fcc Pt and α-rhombohedral B.", "Our list of phases has no other structure of this formula, so none was compared."], "structure": {"cell": {"a": 3.432, "b": 14.006, "c": 3.141}, "sites": [["Ta", "4c", 0, 0.0907, 0.25], ["Pt", "4c", 0, 0.3052, 0.25], ["B", "4c", 0, 0.4685, 0.25]], "relaxed_in": "r²SCAN", "before_relaxation": {"source": "a calculated one from the Open Quantum Materials Database", "space_group": "Cmcm", "cell": {"a": 3.466, "b": 14.082, "c": 3.142}, "sites": [["Ta", "4c", 0, 0.0905, 0.25], ["Pt", "4c", 0, 0.3056, 0.25], ["B", "4c", 0, 0.4689, 0.25]]}}, "values": {"formation_energy_eV_per_atom": -0.786, "energy_above_hull_meV_per_atom": 2, "cohesive_energy_eV_per_atom": 7.39, "band_gap_eV": 0.0, "states_at_fermi_level_per_eV_per_atom": 0.29, "unenhanced_sommerfeld_coefficient_mJ_per_K2_per_mol_of_atoms": 0.68, "density_g_per_cm3": 17.02, "volume_Å3_per_atom": 12.58, "magnetic_order": "none", "formation_energy_with_spin_orbit_eV_per_atom": -0.774, "band_gap_with_spin_orbit_eV": 0.0, "states_at_fermi_level_with_spin_orbit_per_eV_per_atom": 0.3, "dimensions_of_bonding": 3, "is_polar": false, "nearest_neighbours_Å": {"B–B": 1.8, "Pt–B": 2.29, "Ta–B": 2.42}, "neighbours": {"Ta": "6 B (2 at 2.42 and 4 at 2.47 Å), 5 Pt (4 at 2.75 and 1 at 3.00 Å) and 6 Ta (2 at 2.99, 2 at 3.14 and 2 at 3.43 Å)", "Pt": "1 B at 2.29 Å, 5 Ta (4 at 2.75 and 1 at 3.00 Å) and 4 Pt at 2.79 Å", "B": "2 B at 1.80 Å (121° apart), 1 Pt at 2.29 Å and 6 Ta (2 at 2.42 and 4 at 2.47 Å)"}, "lowest_mixture_of_other_formulas": [{"formula": "TaPt3", "space_group": "P2_1/m", "share_of_atoms": 0.444, "formation_energy_eV_per_atom": -0.769, "structure_is_from": "the Materials Project"}, {"formula": "Ta3B4", "space_group": "Immm", "share_of_atoms": 0.438, "formation_energy_eV_per_atom": -0.827, "structure_is_from": "the Materials Project"}, {"formula": "Ta5B12", "space_group": "R-3m", "share_of_atoms": 0.118, "formation_energy_eV_per_atom": -0.711, "structure_is_from": "our own calculations"}], "energy_above_that_mixture_meV_per_atom": 2}, "notes_on_the_results": {"notes": ["The relaxed crystal is itself among the listed phases, one built by analogy with a form of TaNiB.", "No lower state came from starting with parallel spins.", "Its electrons could fill whole bands, but these overlap the next by at least 1.05 eV."]}, "run_times": {"relaxation_and_ground_state": ["The learned potential PET-MAD, first guess at the structure, which DFT may not use (6 atoms): 8 s on 4 vCPUs (Intel Xeon).", "Our DFT code, r²SCAN single point, 5 runs (6 atoms): from 7 s (432 k-points, light settings) to 12 s (1,152 k-points) on 4 vCPUs (AMD EPYC), summing to 47 s.", "Our DFT code, r²SCAN relaxation (6 atoms, 512 k-points, 6 steps): 16 s on 4 vCPUs (AMD EPYC).", "Our DFT code, r²SCAN relaxation (6 atoms, 1,152 k-points, 5 steps): 12 s on 16 vCPUs (AMD EPYC).", "Our DFT code, r²SCAN single point with band energies (6 atoms, 576 k-points, bands at 467 k-points): 9 s on 16 vCPUs (AMD EPYC).", "Our DFT code, r²SCAN single point with density of states (6 atoms, 240 k-points, 1,920-point k-mesh for the density of states): 13 s on 4 vCPUs (AMD EPYC).", "Our DFT code, r²SCAN+SOC single point with density of states (6 atoms, 240 k-points, 1,920-point k-mesh for the density of states): 15 s on 16 vCPUs (AMD EPYC).", "Together these used 15 vCPU-minutes."]}}